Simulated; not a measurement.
{"formula": "Mn2FeGe3", "space_group": "Cmmm", "property": "orbital make-up of the electronic states", "method": {"name": "r²SCAN, with Löwdin's projections of the states", "program": "our DFT code", "known_error": "In our tests on 61 crystals, our DFT code and VASP agreed within 0.05 eV on a centre and 1 point on a share nine times in ten, but another choice of orbitals often changes a share by 10 to 60% of itself, and typically moves a centre by 0.1 eV, or by 0.3 for an early metal's d and 0.7 for a metal's p."}, "notes": ["Our DFT code projects the states on free atoms' orbitals, made orthogonal by Löwdin's method, and our own script averages over energy, so counts and shares are approximate.", "A shell's centre is the mean energy of the middle 80% of its filled states, over all its element's atoms, and its marks are the means around their 10% and 90% points. Its count includes its share of the bonds, so a formally empty shell has one too.", "Energies are from the Fermi level, and states are counted down to −12 eV, or −17 for Ge 4s and Ge 4p. A shell may have gaps between its marks, so its centre is a mean and needn't be a level. Weight in a distant band can pull a mark far out, and the centre too.", "Densities of states are of both spins, and are converged to about 5%, except beside narrow peaks and in dips. Those at the Fermi level are averaged over about 0.1 eV, so beside a steep edge they take in its tail.", "The rest of the states lies in shells that aren't named, such as most elements' outer s, or in no orbital, as between the atoms. Most metals' empty p shells aren't projected on, so their neighbours' counts and shares take in part of that weight.", "The remaining notes are on the crystal's structure and ground state.", "r²SCAN puts the magnetic metals Cr, Fe and Co too low in energy beside many of their compounds, so one that has been made can seem unstable, most of all where that element is among its competing phases.", "r²SCAN can give a metal moments that are too large, or that the real one lacks, and can choose the wrong order."], "structure": {"cell": {"a": 5.057, "b": 8.614, "c": 4.094}, "sites": [["Mn", "4e", 0.25, 0.25, 0], ["Fe", "2a", 0, 0, 0], ["Ge", "2b", 0.5, 0, 0], ["Ge", "4j", 0, 0.1654, 0.5]], "relaxed_in": "r²SCAN", "starting_structure": "a calculated one from the Open Quantum Materials Database"}, "values": {"filled_shells": {"Mn 3d": {"electrons_per_atom": 5.9, "centre_eV": -2.57, "lower_mark_eV": -4.9, "upper_mark_eV": -1.0}, "Fe 3d": {"electrons_per_atom": 6.9, "centre_eV": -2.6, "lower_mark_eV": -4.7, "upper_mark_eV": -1.1}, "Ge 4s": {"electrons_per_atom": 1.5, "centre_eV": -9.3, "lower_mark_eV": -11.5, "upper_mark_eV": -5.0}, "Ge 4p": {"electrons_per_atom": 2.9, "centre_eV": -3.86, "lower_mark_eV": -7.5, "upper_mark_eV": -1.4}}, "states_at_the_fermi_level_per_eV_per_atom": 0.38, "mean_states_per_eV_per_atom_in_ranges_from_the_fermi_level": {"−1.5 to 0 eV": 0.52, "−0.3 to 0 eV": 0.3, "0 to 0.3 eV": 0.48, "0 to 1.5 eV": 0.67}, "shares_at_the_fermi_level_percent": {"Mn 3d": 45, "Ge 4p": 27, "Fe 3d": 20, "Ge 4s": 4, "the rest": 4}, "states_at_the_fermi_level_per_eV_per_atom_of_its_element": {"Mn 3d": 0.51, "Fe 3d": 0.46, "Ge 4s": 0.033, "Ge 4p": 0.2}}, "ground_state": {"method": "r²SCAN", "program": "our DFT code", "energy_above_hull_meV_per_atom": 54, "magnetic_order": "ferromagnetic"}, "notes_on_the_results": {"notes": ["Within 1.5 eV of the Fermi level the density of states, per eV and atom and averaged over about 0.1 eV, is highest (1.29) at the lower end of that range. Within 1.5 eV of the Fermi level it is lowest (0.29) at −0.20 eV."]}, "run_times": {"this_property": ["Our DFT code, r²SCAN single point with density of states (6 atoms, 576 k-points, 3,600-point k-mesh for the density of states, spin-polarised): 29 s on 16 vCPUs (AMD EPYC)."]}}